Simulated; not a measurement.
{"formula": "RbClO3", "space_group": "R3m", "property": "the optical frequencies, with the atoms that move in each", "method": {"name": "lattice dynamics at Γ, starting from the crystal as relaxed in revPBE+D3", "program": "our DFT code", "run_in": "revPBE+D3", "as_run": ["Our DFT code calculated the vibrations at Γ by perturbation theory in revPBE+D3, for the relaxed crystal."], "in_general": "The harmonic frequencies at the zone centre of the primitive cell are calculated in the ground state's own method and magnetic order, for a metal or an insulator. They leave out the longitudinal shift, anharmonicity and the rest of the zone, so they can't show that a crystal is stable. Against 15 or more crystals' measurements, r²SCAN's and HSE06's highest frequency was typically 2 or 3% off, more if soft. Our DFT code gives the force constants, or VASP the forces on displaced atoms, from which our own scripts take them. The scripts impose the crystal's symmetry and the acoustic sum rule, and find the modes."}, "notes": ["Our DFT code calculated the vibrations at Γ by perturbation theory in revPBE+D3, for the relaxed crystal."], "values": {"lowest_optical_vibration_at_Γ_in_cm⁻¹": 71, "highest_vibration_at_Γ_without_the_longitudinal_shift_in_cm⁻¹": 896}, "structure": {"cell": {"a": 6.187, "c": 8.512}, "sites": [["Rb", "3a", 0, 0, 0], ["Cl", "3a", 0, 0, 0.4721], ["O", "9b", 0.1312, 0.8688, 0.4051]], "relaxed_in": "revPBE+D3", "starting_structure": "a measured one from the Crystallography Open Database"}, "notes_on_the_results": {"notes": ["Optical vibrations at Γ in cm⁻¹, each with the element that has the largest share of its kinetic energy: 71 (49% Rb), 92 (×2, 49% Rb), 108 (100% O), 132 (×2, 94% O), 451 (×2, 87% O), 574 (70% O), 890 (72% O), 896 (×2, 61% O). In a polar crystal these are the transverse frequencies.", "Each element's frequency in cm⁻¹, if one of its atoms moved in every primitive cell, all in step, with the other atoms held, as a root mean square over sites and directions: Rb 60, Cl 579 and O 493. The root mean square of all the frequencies at Γ, with the three acoustic ones as zero, is 462 cm⁻¹."]}, "run_times": {"this_calculation": ["Our DFT code, revPBE+D3 DFPT Γ-point phonons with their ground state (5 atoms, 108 k-points): 9 s on 4 vCPUs (AMD EPYC)."]}}